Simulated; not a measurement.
{"formula": "SrAgAlF6", "space_group": "P-31c", "property": "refractive index and optical absorption", "method": {"name": "r²SCAN by independent particles, moved to HSE06's gap, without excitons, local fields, phonons or spin–orbit coupling", "program": "dft", "known_error": "In our tests on 54 crystals with direct gaps over 1.2 eV, it missed the refractive index measured below the gap by 3% on average, while Abbe numbers were about a quarter too high, and absorption near the edge was often only half the measured."}, "notes": ["The onsets rest on HSE06's gap, which is too narrow in such halides, and leave out excitons, which lower a real edge and so take back part of that error. In our tests on five, that gap lay from 1.5 eV under the measured edge of absorption to 0.3 above it.", "The remaining notes are on the crystal's structure and ground state.", "r²SCAN puts Cu's and Ag's filled d levels too high, so such a compound's gap is typically 1 to 2 eV too narrow, and can close."], "caution": "Some of these results are doubtful; see the notes after them.", "values": {"refractive_index_at_long_wavelengths": 1.48, "electronic_permittivity": 2.2, "refractive_index_at_589_nm": 1.49, "refractive_index_at_589_nm_by_polarisation": {"across c": 1.49, "along c": 1.48}, "birefringence_at_long_wavelengths": 0.014, "birefringence_at_589_nm": 0.014, "abbe_number": 84, "onset_of_direct_absorption_at_1_per_μm_eV": 5.91, "onset_above_band_gap_eV": 0.83, "onset_of_direct_absorption_at_10_per_μm_eV": 8.22, "direct_absorption_at_589_nm_per_μm": 0, "efficiency_of_an_ideal_solar_cell_0.5_μm_thick_by_direct_absorption_percent": 0.0}, "structure": {"cell": {"a": 5.911, "c": 8.218}, "sites": [["Ag", "2b", 0, 0, 0], ["Sr", "2c", "1/3", "2/3", 0.25], ["Al", "2d", "2/3", "1/3", 0.25], ["F", "12i", 0.0797, 0.4113, 0.6274]], "relaxed_in": "r²SCAN", "starting_structure": "a calculated one from the Alexandria database"}, "ground_state": {"method": "r²SCAN", "program": "dft", "energy_above_hull_meV_per_atom": 71, "magnetic_order": "none"}, "notes_on_the_results": {"notes": ["Every transition is moved up by 1.57 eV, which makes the least direct gap 5.08 eV, as in HSE06. That is also its band gap.", "The transition across r²SCAN's least direct gap, at Γ, is forbidden or nearly so: its Kane energy 2|p|²/m is under 0.01 eV. The first transition at that point whose mean Kane energy is 1 eV or more lies 2.72 eV higher.", "Direct absorption that is under 1 per μm, but can still matter in a thick piece, begins at the least direct gap of 5.08 eV.", "Some polarisation reaches 1 per μm at 5.82 eV, and at 6.61 eV all of them do, a spread of 0.79 eV. By axis, it is first reached at 5.82 eV across c and 6.61 eV along c. In between, the strongest absorption falls back to 1.5 per μm, at 6.60 eV.", "Up to 12 eV, the mean ε₂, smoothed by 0.1 eV, has peaks of 1.3 at 9.3 eV, 1.3 at 10.0 eV and 0.85 at 11.1 eV.", "Spin–orbit coupling, which is left out, narrows the least direct gap by 0.13 eV, and may move the onsets by as much."]}, "run_times": {"this_property": ["HSE06 single point with band energies (18 atoms, 24 k-points, bands at 2 k-points): 24 s on 16 vCPUs (Intel Xeon).", "r²SCAN single point with independent-particle optics (18 atoms, 81 k-points, 138 bands, k·p interpolation between the k-points): 24 s on 4 vCPUs (AMD EPYC).", "r²SCAN single point with independent-particle optics (18 atoms, 81 k-points, 1 k-point for the optics, 42 empty bands): 8 s on 4 vCPUs (AMD EPYC).", "Together these used 8.5 vCPU-minutes."]}}